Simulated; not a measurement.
{"formula": "V2O3F", "space_group": "Imma", "property": "Bader charges", "method": {"name": "r²SCAN+U (U = 1 eV on V), with Bader's analysis of the density", "program": "our DFT code", "known_error": "In our tests on over 100 crystals, our DFT code's and VASP's mean charges of an element differed by 0.01 e in the median, and by about 0.3 e at most, in perchlorates, where our DFT code's match a calculation with all the electrons."}, "notes": ["Sites are numbered by element in the order of the structure's list, and are given only where an element's atoms differ by 0.05 e or more.", "A Bader charge is not an oxidation state: in a salt it's usually smaller, and in an alloy it also counts how the atoms share the space.", "Our own script averages the atoms' charges, and gives any maximum of the density on a bond between two like atoms of a non-metal or metalloid to those atoms.", "The remaining notes are on the crystal's structure and ground state.", "In our tests on oxides, the gap in r²SCAN with a U missed measured ones by 0.5 eV on average, and was about as often too wide as too narrow.", "r²SCAN+U can choose the wrong magnetic order, or give one to a crystal that really has none."], "values": {"mean_charges_e": {"V": 2.12, "O": -1.16, "F": -0.77}, "charges_of_unlike_sites_e": {"V1": 2.05, "V2": 2.19}, "mean_basin_volumes_Å3": {"V": 7.5, "O": 12.1, "F": 11.7}}, "structure": {"cell": {"a": 5.929, "b": 6.29, "c": 6.759}, "sites": [["V", "4c", 0.25, 0.25, 0.25], ["V", "4e", 0, 0.25, 0.7044], ["O", "4e", 0, 0.25, 0.4443], ["O", "8g", 0.25, 0.5566, 0.25], ["F", "4e", 0, 0.25, 0.0477]], "relaxed_in": "r²SCAN+U (U = 1 eV on V)", "starting_structure": "a calculated one from the Materials Project"}, "ground_state": {"method": "r²SCAN+U", "program": "our DFT code", "energy_above_hull_meV_per_atom": 0, "magnetic_order": "ferromagnetic"}, "notes_on_the_results": {"notes": ["The remaining notes are on the crystal's structure and ground state.", "The gap depends on the magnetic order: on the k-points of the final runs in r²SCAN+U, an order with opposed spins at +1.6 meV per V has a gap about 0.8 eV wider than the given order's."]}, "run_times": {"this_property": ["Our DFT code, r²SCAN+U single point with Bader charges (12 atoms, 288 k-points, spin-polarised): 55 s on 4 vCPUs (AMD EPYC)."]}}